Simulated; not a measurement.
{"formula": "TiCo", "space_group": "Pm-3m", "property": "the elastic constants, and the bulk, shear and Young's moduli", "method": {"name": "small strains, starting from the crystal as relaxed in optB88-vdW", "program": "VASP 6.6.1", "run_in": "optB88-vdW", "as_run": ["VASP strained the relaxed crystal, in optB88-vdW."], "in_general": "The cell is strained slightly along each independent direction, its atoms are relaxed, and the elastic constants are read from the stresses, in the ground state's own method and magnetic order. The moduli are Hill's means for a dense polycrystal at 0 K. They say how a perfect crystal gives at first, and nothing of when it yields or breaks. Our DFT code, VASP or ABINIT gives the forces and stresses, and our own scripts fit the constants to them. Outside our DFT code they also relax the atoms, and they correct VASP's stress for its cutoff."}, "notes": ["VASP strained the relaxed crystal, in optB88-vdW."], "values": {"bulk_modulus_in_GPa": 172, "shear_modulus_in_GPa": 63, "Young's_modulus_in_GPa": 169}, "structure": {"cell": {"a": 2.97}, "sites": [["Ti", "1a", 0, 0, 0], ["Co", "1b", 0.5, 0.5, 0.5]], "relaxed_in": "optB88-vdW", "starting_structure": "a calculated one from the Materials Project"}, "notes_on_the_results": {"notes": ["Elastic constants in GPa (atoms relaxed under strains of about 2%, averaged over magnetic domains): C₁₁ = 265, C₁₂ = 125, C₄₄ = 58.9.", "A polycrystal, by Hill's mean: bulk modulus 172 GPa, shear modulus 63.1 GPa, Young's modulus 169 GPa, Poisson's ratio 0.34."]}, "run_times": {"this_calculation": ["The learned potential PET-OMat, finite-difference Hessian to precondition DFT's relaxation, 5 runs (8 atoms): 7 to 8 s each on 4 vCPUs (AMD EPYC), summing to 39 s.", "VASP, optB88-vdW relaxation in a fixed cell for the elastic constants, 5 runs (8 atoms, 3,174 k-points, spin-polarised, 2 steps): 18 min to 4.0 h each on 16 vCPUs, summing to 9.8 h.", "Together these used 157 vCPU-hours."]}}